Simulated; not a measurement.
{"formula": "Sr2Au4SnSb3", "space_group": "P-4m2", "property": "optical response and colour of a metal", "method": {"name": "r²SCAN+rVV10", "program": "dft", "known_error": "In our tests on 21 metals, its reflectance near 633 nm missed the measured one by 4 percentage points in the median, but by 19 to 28 in copper, TiN and AuAl₂, and in an earlier test by 38 in VN."}, "notes": ["The spectrum is that of independent particles, without local fields or spin–orbit coupling. The free electrons' damping isn't calculated, but taken as 0.1 eV. The transitions between bands are smeared by 0.1 eV, and their lifetimes, which would smooth peaks and dips, are left out.", "A reflectance is a flat surface's at normal incidence, and the colour is that of its mirror reflection in daylight. They and ε are means over polarisations. The film is free-standing and has that mean ε, and the sunlight is AM1.5G. The sphere is far smaller than the wavelength, and a value for a range is a mean over photon energy. The dip is the lowest clear local minimum from 390 to 750 nm, and its place is only rough.", "r²SCAN+rVV10 puts the filled d bands of Au too high, so any transitions from them begin too low, in a true metal by some tenths of an eV.", "The lowest plasmon is taken as the first energy at which ε₁ rises through zero with an ε₂ under 2, or under 5 if that zero is sharp. The strongest peak of energy loss can lie far higher. Over 8 eV ε₁ often grazes zero, so the plasmon can be many eV wide, and another zero could have counted. Its energy hasn't been tested against measurement."], "values": {"unscreened_plasma_energy_of_free_electrons_eV": 3.51, "least_unscreened_plasma_energy_over_polarisations_eV": 2.98, "polarisation_of_plasmon_and_onset": "across c", "lowest_plasmon_eV": 11.93, "interband_onset_eV": null, "reflectance_percent": {"450 nm": 47, "550 nm": 50, "633 nm": 47, "650 nm": 46}, "permittivity_at_633_nm": {"ε1": 5.6, "ε2": 17}, "dip_in_reflectance": {"wavelength_nm": 690, "reflectance_percent": 45}, "interband_ε2": {"0.5 eV": 71, "0.75 eV": 26, "1 eV": 15, "1.25 eV": 16, "1.5 eV": 12, "2 eV": 17, "3 eV": 14, "5 eV": 6.1}, "colour_CIELAB": {"L*": 76, "a*": -3, "b*": 3, "C*": 4}, "sunlight_absorbed_by_an_opaque_piece_percent": 46, "daylight_through_a_10_nm_film_percent": 26, "width_of_hyperbolic_range_eV": 0.0, "absorption_of_a_small_sphere_in_water_um2_per_um3": {"400 to 700 nm": 16, "700 to 1350 nm": 8.0}, "mean_interband_ε2_from_800_to_2500_nm": 24}, "structure": {"cell": {"a": 4.705, "c": 11.394}, "sites": [["Sr", "2g", 0, 0.5, 0.2361], ["Au", "1a", 0, 0, 0], ["Au", "1b", 0.5, 0.5, 0], ["Au", "2g", 0, 0.5, 0.6366], ["Sn", "1c", 0.5, 0.5, 0.5], ["Sb", "1d", 0, 0, 0.5], ["Sb", "2g", 0, 0.5, 0.8689]], "relaxed_in": "r²SCAN+rVV10", "starting_structure": "a calculated one from the Alexandria database"}, "ground_state": {"method": "r²SCAN+rVV10", "program": "dft", "energy_above_hull_meV_per_atom": 58, "magnetic_order": "none"}, "notes_on_the_results": {"notes": ["The free electrons' plasma energy is 3.51 eV (3.7 across c and 3.0 along c). The plasmon is given for light polarised across c, where the crystal conducts best. That polarisation's ε₁ first rises through zero at 1.70 eV, but with an ε₂ of 13 that is too damped to count as a plasmon. The lowest zero that is sharp, or has little loss, is the plasmon at 11.93 eV.", "Up to 8 eV, the mean ε₂ of the transitions between bands has a local peak of 18 at 2.2 eV. For light polarised across c, the ε₂ of the transitions between bands is already over 1 at 0.3 eV, the lowest energy that is looked at, so no onset is given. A clear window, in which it stays under 1 just above the plasmon, is looked for only where the plasmon lies under 5 eV.", "The absorption of a small sphere of it in water has no strong, clear peak between 0.5 and 5 eV, but rises to 85 μm² per μm³ by 5 eV. The sphere's plasmon needs ε₁ near −3.5 and a small ε₂.", "From 1.08 eV to 1.69 eV, ε₁ is negative for one polarisation and positive for another, and that is the widest of several such stretches. But to count as hyperbolic it has to be larger in size than ε₂ in both, and no such range is 0.05 eV wide. Within that stretch it comes nearest at 1.32 eV, where ε is −8.8 + 17i across c and 6.1 + 11i along c."]}, "run_times": {"this_property": ["r²SCAN+rVV10 single point with independent-particle optics (10 atoms, 256 k-points, 128-point k-mesh for the optics, 158 bands, k·p interpolation between the k-points): 2.1 min on 4 vCPUs (AMD EPYC)."]}}